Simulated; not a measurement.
{"formula": "Pb2(BO3)Br", "space_group": "P321", "property": "relaxed structure and formation energy", "method": {"name": "r²SCAN", "program": "dft", "known_error": "On oxides and halides in our tests, it missed measured formation enthalpies by 0.07 eV per atom and volumes by 1% on average. Its competing phases and elements may have used one too. Put on one zero, their energies agreed within 0.13 meV per atom in nine of ten, but about one magnetic run in fifty ended in another state."}, "notes": ["A learned potential took the relaxation's first steps, and DFT finished it. No distortion of lower symmetry was looked for, except any that an order of spins or orbitals brings, so the crystal may be unstable against one.", "The values with spin–orbit coupling rest on a further run, with no atom moved. All the others leave it out. In our tests on four compounds of Pb, formation energies lay 0.12 eV per atom below measured enthalpies on average without the coupling, and 0.03 below with it.", "The hull is built from a list of measured and predicted phases of these elements, in the same method. Most of those were relaxed by a learned potential and then loosely by DFT, which in a few left the potential's cell as it was.", "Without spin–orbit coupling, which lowers free atoms of Tl, Pb, Bi and Po, the cohesive energy is too high.", "Our list of phases has no other structure of this formula, so none was compared.", "The gap in r²SCAN is typically 20 to 30% too narrow, by our tests.", "With spin–orbit coupling a gap in r²SCAN is usually too narrow, so it needn't be nearer the real one than the gap without."], "values": {"formation_energy_eV_per_atom": -1.787, "energy_above_hull_meV_per_atom": 0, "cohesive_energy_eV_per_atom": 4.88, "band_gap_eV": 3.7, "gap_is_direct": false, "least_direct_gap_eV": 3.81, "density_g_per_cm3": 6.27, "volume_Å3_per_atom": 20.92, "magnetic_order": "none", "formation_energy_with_spin_orbit_eV_per_atom": -1.701, "band_gap_with_spin_orbit_eV": 3.33, "least_direct_gap_with_spin_orbit_eV": 3.42, "dimensions_of_bonding": 3, "is_polar": false, "nearest_neighbours_Å": {"B–O": 1.38, "Pb–O": 2.31, "B–Br": 3.39}, "neighbours": {"Pb": "3 O at 2.31 Å and 3 Br at 3.49 Å [PbO₃ trigonal pyramid; 3 more O at 3.50 Å]", "B": "3 O at 1.38 Å and 2 Br at 3.39 Å", "O": "1 B at 1.38 Å and 2 Pb at 2.31 Å", "Br": "2 B at 3.39 Å and 6 Pb at 3.49 Å"}, "shortest_distances_of_other_pairs_Å": {"Pb–B": 3.21}, "lowest_mixture_of_other_formulas": [{"formula": "Pb3O2Br2", "space_group": "Pnma", "share_of_atoms": 0.444, "formation_energy_eV_per_atom": -1.254, "structure_is_from": "the Materials Project"}, {"formula": "Pb2B2O5", "space_group": "P1", "share_of_atoms": 0.286, "formation_energy_eV_per_atom": -2.056, "structure_is_from": "the Materials Project"}, {"formula": "Pb2B5O9Br", "space_group": "Pnn2", "share_of_atoms": 0.27, "formation_energy_eV_per_atom": -2.291, "structure_is_from": "the Materials Project"}], "energy_above_that_mixture_meV_per_atom": -24}, "measured": ["Measured: band gap 3.33 eV (UV absorption edge)."], "structure": {"cell": {"a": 4.99, "c": 6.79}, "sites": [["Pb", "2d", "1/3", "2/3", 0.21], ["B", "1a", 0, 0, 0], ["O", "3e", 0.7238, 0, 0], ["Br", "1b", 0, 0, 0.5]], "relaxed_in": "r²SCAN", "before_relaxation": {"source": "a calculated one from the Open Quantum Materials Database", "space_group": "P321", "cell": {"a": 4.986, "c": 6.677}, "sites": [["Pb", "2d", "1/3", "2/3", 0.2169], ["B", "1a", 0, 0, 0], ["O", "3e", 0.7226, 0, 0], ["Br", "1b", 0, 0, 0.5]]}}, "notes_on_the_results": {"notes": ["Through its 3 O and 3 Br, Pb shares edges with 3 Pb and 3 B, and corners with 12 Pb (Pb–O/Br–Pb 91 to 180°) and 3 B. Through its 3 O and 2 Br, B shares edges with 6 Pb, and corners with 6 Pb and 2 B (B–Br–B 180°).", "The formation energy is relative to fcc Pb, α-rhombohedral B, O₂ molecules and solid Br₂.", "The relaxed crystal is itself among the listed phases, one from OQMD.", "No moments survive from a start with parallel spins.", "The band gap is indirect, from a point near k = (0.39, 0, 0.31) to M. The least direct gap lies at M. Here k is in the reciprocal axes of the conventional cell."]}, "run_times": {"relaxation_and_ground_state": ["r²SCAN single point, 2 runs (7 atoms): 9 s (48 k-points) and 18 s (72 k-points, spin-polarised) on 4 vCPUs (Intel Xeon).", "r²SCAN relaxation, 2 runs (7 atoms): 17 s (288 k-points, 2 steps) and 19 s (72 k-points, 6 steps) on 4 vCPUs (Intel Xeon).", "r²SCAN single point with band energies, 3 runs (7 atoms, 100 k-points): from 13 s (bands at 69 k-points) to 32 s (bands at 48 k-points) on 4 vCPUs (Intel Xeon), summing to 59 s.", "r²SCAN+SOC single point with band energies (7 atoms, 48 k-points, bands at 10 k-points): 10 s on 4 vCPUs (Intel Xeon).", "r²SCAN+SOC single point with band energies (7 atoms, 48 k-points, with a search for the band edges over many further k-points): 8 s on 16 vCPUs (Intel Xeon).", "Together these used 11 vCPU-minutes."]}}